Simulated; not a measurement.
{"formula": "LuPO4", "space_group": "I4_1/amd", "property": "lattice thermal conductivity", "of": {"temperature_K": 600}, "method": {"name": "the phonons' Boltzmann equation with three-phonon, four-phonon and isotope scattering, and wave-like tunnelling between branches, on forces from r²SCAN", "program": "The DFT code, phono3py 4.13 and FourPhonon 1.3, with our own scripts for the force constants", "known_error": "In our test of r²SCAN near 300 K on 44 crystals that are bonded in three dimensions, it lay typically 13% above single crystals' measured values and 50% above polycrystals', and one in ten was off by a factor of 2."}, "notes": ["The conductivity is a mean over directions, for the perfect lattice as it is at 0 K, whether or not that survives to this temperature.", "The force constants were fitted to the forces in 76 randomly displaced supercells, with Born charges found by perturbation theory with r²SCAN.", "The strongest bonds set the cubic forces' share, which says little of a loosely held atom.", "The carriers' medians are weighted by the heat that each mode carries, and that of the free path needn't be the product of the other two. These medians follow whichever modes still carry the heat, so more scattering can raise them.", "Branches are counted from the lowest at each wavevector.", "The phonons' mesh has 686 wavevectors, and a listed mode's share of the heat is that of all its equivalent wavevectors together. The modes nearest Γ also stand for the longer waves that the mesh misses, so their shares, and those of the lowest frequencies, depend on the mesh.", "Tunnelling between branches is in the conductivity, and is left out of the shares of the heat and of the medians.", "The grains' walls are taken to scatter every phonon. The values by axis within one grain have the bulk crystal's tunnelling.", "Wavevectors q are in the reciprocal axes of the conventional cell.", "The remaining notes are on the crystal's structure and ground state.", "The gap in r²SCAN is typically 20 to 30% too narrow, by our tests."], "structure": {"origin_choice": 2, "cell": {"a": 6.796, "c": 5.955}, "sites": [["Lu", "4a", 0, 0.75, 0.125], ["P", "4b", 0, 0.25, 0.375], ["O", "16h", 0, 0.0733, 0.213]], "relaxed_in": "r²SCAN", "starting_structure": "a measured one from the Crystallography Open Database"}, "values": {"conductivity_W_per_m_K": 7.5, "conductivity_by_axis_W_per_m_K": {"a": 6.8, "b": 6.8, "c": 9.0}, "isotopically_pure_conductivity_W_per_m_K": 7.5, "conductivity_in_100_nm_grains_W_per_m_K": 5.2, "conductivity_by_axis_within_one_100_nm_grain_W_per_m_K": {"a": 4.8, "b": 4.8, "c": 6.0}, "frequency_below_which_heat_is_carried_in_100_nm_grains_cm-1": {"50%": 82, "90%": 289}, "percent_of_heat_by_the_lowest_three_branches_in_100_nm_grains": 72, "lattice_thermal_diffusivity_mm2_per_s": 2.4, "isochoric_heat_capacity_MJ_per_m3_K": 3.13, "heat_carriers": {"median_free_path_nm": 35, "median_speed_km_per_s": 3.3, "median_lifetime_ps": 11, "percent_of_heat_capacity_that_carries_half_the_heat": 0.89}, "frequency_below_which_heat_is_carried_cm-1": {"50%": 70, "90%": 176}, "percent_of_heat_by_frequency_cm-1": {"0 to 50": 24, "50 to 100": 50, "100 to 150": 11, "150 to 200": 6, "200 to 250": 1, "250 to 300": 0, "300 to 350": 1, "350 to 400": 1, "over 400": 5}, "percent_of_heat_by_branch": {"1": 37, "2": 22, "3": 21, "4": 1, "5": 3, "6": 2, "7 to 36": 12}, "modes_that_carry_the_most_heat": [{"branch": 3, "at": "q = (1/7, 0, 1/7)", "equivalent_wavevectors": 8, "frequency_cm-1": 73, "speed_km_per_s": 6.7, "lifetime_ps": 13, "percent_of_heat": 4.8}, {"branch": 1, "at": "q = (1/7, 0, 0)", "equivalent_wavevectors": 4, "frequency_cm-1": 13, "speed_km_per_s": 1.9, "lifetime_ps": 250, "percent_of_heat": 3.7}, {"branch": 1, "at": "q = (1/7, 0, 1/7)", "equivalent_wavevectors": 8, "frequency_cm-1": 32, "speed_km_per_s": 3.2, "lifetime_ps": 42, "percent_of_heat": 3.6}, {"branch": 3, "at": "q = (0, 0, 1/7)", "equivalent_wavevectors": 2, "frequency_cm-1": 62, "speed_km_per_s": 7.5, "lifetime_ps": 24, "percent_of_heat": 3.3}, {"branch": 3, "at": "q = (1/7, 1/7, 1/7)", "equivalent_wavevectors": 8, "frequency_cm-1": 80, "speed_km_per_s": 6.2, "lifetime_ps": 11, "percent_of_heat": 3.1}, {"branch": 2, "at": "q = (1/7, 0, 0)", "equivalent_wavevectors": 4, "frequency_cm-1": 25, "speed_km_per_s": 3.6, "lifetime_ps": 55, "percent_of_heat": 3.0}, {"branch": 3, "at": "q = (1/7, 0, 0)", "equivalent_wavevectors": 4, "frequency_cm-1": 47, "speed_km_per_s": 6.5, "lifetime_ps": 14, "percent_of_heat": 2.5}, {"branch": 1, "at": "q = (2/7, 1/7, 0)", "equivalent_wavevectors": 8, "frequency_cm-1": 52, "speed_km_per_s": 5.3, "lifetime_ps": 14, "percent_of_heat": 2.2}], "heat_capacity_weighted_anharmonic_linewidth_percent_of_frequency": 2.2, "cubic_forces_at_classical_thermal_displacements_percent_of_harmonic": 18, "four_phonon_percent_of_heat_carrying_phonons_scattering": 9, "tunnelling_percent_of_conductivity": 6}, "ground_state": {"method": "r²SCAN", "program": "dft", "energy_above_hull_meV_per_atom": 0, "magnetic_order": "none"}, "notes_on_the_results": {"notes": ["The conductivity would be 13% higher without four-phonon scattering, and 1% higher in the relaxation-time approximation.", "Our own correction for the longest sound waves, which phono3py's mesh samples poorly, gives 13% of the conductivity.", "Tunnelling isn't calculated again for the mean values without four-phonon scattering, with one isotope of each element and in grains, but is held at 0.42 W/(m K).", "By the fitted force constants, the lowest optical mode at Γ is 121 cm⁻¹, moving the atoms mostly perpendicular to c, with 100% of its kinetic energy on O; and the lowest mode of the waves that double the cell, at the zone-boundary point q = (0, 0, 1), is 63 cm⁻¹, moving the atoms mostly perpendicular to c, with 78% of its kinetic energy on Lu and 15% on O.", "A separate calculation of its harmonic spectrum, by frozen waves, found no imaginary mode at its own wavevectors."]}, "run_times": {"this_property": ["Drawing of randomly displaced supercells: 1 s on 4 vCPUs (AMD EPYC).", "r²SCAN single point, 42 runs: from 13 s (48 atoms, 4 k-points) to 37 s (48 atoms, 9 k-points) on 4 vCPUs (AMD EPYC), summing to 16 min.", "r²SCAN single point, 38 runs: from 10 s to 21 s (both of those: 60 atoms, 2×2×2 k-mesh) on 16 vCPUs, summing to 8.6 min.", "r²SCAN DFPT permittivity and Born charges with their ground state (12 atoms, 4×4×4 k-mesh, further k-points of its own for the field's response): 15 s on 4 vCPUs (AMD EPYC).", "phono3py and FourPhonon, phonon Boltzmann transport with three-phonon scattering and randomly sampled four-phonon processes, after a fit of force constants to given forces (12 atoms, 686 three-phonon q-points): 3.6 min on 16 vCPUs (Intel Xeon).", "Together these used 4.3 vCPU-hours."]}}